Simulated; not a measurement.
{"formula": "MnCoAlB2", "space_group": "Amm2", "property": "magnetic ground state among collinear orders", "method": {"name": "r²SCAN", "program": "dft", "known_error": "On metals of V to Ni other than oxides and halides in our tests, it told rightly whether a magnet has a net moment or is an antiferromagnet in 82 of 96, made strong magnets' net moments 14% too large on average, and gave moments to 13 of 22 that have no magnetic order. Its competing phases and elements may have used any of our builds. Put on one zero, their energies agreed within 0.13 meV per atom in nine of ten, but about one magnetic run in fifty ended in another state."}, "notes": ["The moments are spins alone, and a site's is that within a sphere whose radius is about 0.4 of its atom's shortest bond.", "r²SCAN puts the magnetic metals Cr, Fe and Co too low in energy beside many of their compounds, so one that has been made can seem unstable, most of all where that element is among its competing phases.", "Plain r²SCAN's moments in the antiferromagnetic metals that we tested were about right where the measured ones are large, but 1 to 2 μB too high where those are about 2 μB or less. Plain r²SCAN also gives moments, small or large, to many metals that have no magnetic order."], "caution": "Some of these results are doubtful; see the notes after them.", "values": {"magnetic_order": "antiferromagnetic", "kind_of_order_is_decided_in_this_method": true, "net_moment_μB_per_formula_unit": 0.0, "site_moments_μB": {"Mn": [2.05, -2.05], "Co": [0.64, -0.64]}, "list_of_orders": [{"order": "the ground state's order (spins opposed in none of the Co–Mn pairs at 2.71 Å, half of the Mn–Mn pairs at 2.90 Å and none of the Co–Mn pairs at 3.20 Å)", "energy_meV_per_magnetic_atom": -17.3}, {"order": "spins opposed in none of the Co–Mn pairs at 2.71 Å, 1/4 of the Mn–Mn pairs at 2.90 Å and none of the Co–Mn pairs at 3.20 Å (1.0 μB on Co)", "energy_meV_per_magnetic_atom": -3.6}, {"order": "parallel spins (1.1 μB on Co)", "energy_meV_per_magnetic_atom": 0}, {"order": "spins opposed in all of the Co–Mn pairs at 2.71 Å, half of the Mn–Mn pairs at 2.90 Å and none of the Co–Mn pairs at 3.20 Å (0.8 μB on Co)", "energy_meV_per_magnetic_atom": 10.7}]}, "structure": {"cell": {"a": 2.864, "b": 2.946, "c": 10.886}, "sites": [["Mn", "2a", 0, 0, 0], ["Co", "2a", 0, 0, 0.2933], ["Al", "2b", 0.5, 0, 0.6491], ["B", "2b", 0.5, 0, 0.4398], ["B", "2b", 0.5, 0, 0.8539]], "relaxed_in": "r²SCAN", "starting_structure": "a calculated one from the Open Quantum Materials Database"}, "ground_state": {"method": "r²SCAN", "program": "dft", "energy_above_hull_meV_per_atom": 88}, "notes_on_the_results": {"notes": ["By their coarse meshes of k-points, the list's energies can be several meV off.", "Spins are parallel out to 2.69 Å, and opposed in all of the Co–Co pairs at 2.86 Å and in all of the Mn–Mn pairs at 2.86 Å. The spins form alternating (100) layers, 2.9 Å apart.", "This is the lowest state found from 19 collinear starts. The list's distances and energies, per Mn or Co atom, are from rougher runs with fewer k-points, on the structure relaxed from parallel spins. With the two compared states relaxed and with the full k-points, this state lies 32 meV per Mn or Co atom below parallel spins. The list leaves out further states, from +13.9 up."]}}